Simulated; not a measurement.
{"formula": "TiPt6Zn", "space_group": "P4/mmm", "property": "optical response and colour of a metal", "method": {"name": "r²SCAN", "program": "dft", "known_error": "In our tests on 21 metals, its reflectance near 633 nm missed the measured one by 4 percentage points in the median, but by 19 to 28 in copper, TiN and AuAl₂, and in an earlier test by 38 in VN."}, "notes": ["The spectrum is that of independent particles, without local fields or spin–orbit coupling. The free electrons' damping isn't calculated, but taken as 0.1 eV. The transitions between bands are smeared by 0.1 eV, and their lifetimes, which would smooth peaks and dips, are left out.", "A reflectance is a flat surface's at normal incidence, and the colour is that of its mirror reflection in daylight. They and ε are means over polarisations. The film is free-standing and has that mean ε, and the sunlight is AM1.5G. The sphere is far smaller than the wavelength, and a value for a range is a mean over photon energy. The dip is the lowest clear local minimum from 390 to 750 nm, and its place is only rough.", "The lowest plasmon is taken as the first energy at which ε₁ rises through zero with an ε₂ under 2, or under 5 if that zero is sharp. The strongest peak of energy loss can lie far higher. Over 8 eV ε₁ often grazes zero, so the plasmon can be many eV wide, and another zero could have counted. Its energy hasn't been tested against measurement."], "structure": {"cell": {"a": 3.915, "c": 7.766}, "sites": [["Ti", "1a", 0, 0, 0], ["Pt", "1c", 0.5, 0.5, 0], ["Pt", "1d", 0.5, 0.5, 0.5], ["Pt", "4i", 0, 0.5, 0.2469], ["Zn", "1b", 0, 0, 0.5]], "relaxed_in": "r²SCAN", "starting_structure": "a calculated one from the Alexandria database"}, "values": {"unscreened_plasma_energy_of_free_electrons_eV": 4.57, "least_unscreened_plasma_energy_over_polarisations_eV": 4.39, "polarisation_of_plasmon_and_onset": "none, as they are those of the mean ε", "lowest_plasmon_eV": 21.1, "interband_onset_eV": null, "reflectance_percent": {"450 nm": 68, "550 nm": 65, "633 nm": 58, "650 nm": 58}, "permittivity_at_633_nm": {"ε1": 11, "ε2": 34}, "dip_in_reflectance": {"wavelength_nm": 630, "reflectance_percent": 58}, "interband_ε2": {"0.5 eV": 9.9, "0.75 eV": 27, "1 eV": 47, "1.25 eV": 55, "1.5 eV": 37, "2 eV": 34, "3 eV": 21, "5 eV": 5.7}, "colour_CIELAB": {"L*": 84, "a*": -5, "b*": -3, "C*": 5}, "sunlight_absorbed_by_an_opaque_piece_percent": 37, "daylight_through_a_10_nm_film_percent": 9, "width_of_hyperbolic_range_eV": 0.0, "absorption_of_a_small_sphere_in_water_um2_per_um3": {"400 to 700 nm": 7.9, "700 to 1350 nm": 3.1}, "mean_interband_ε2_from_800_to_2500_nm": 38}, "ground_state": {"method": "r²SCAN", "program": "dft", "energy_above_hull_meV_per_atom": 0, "magnetic_order": "none"}, "notes_on_the_results": {"notes": ["The free electrons' plasma energy is 4.57 eV (4.7 across c and 4.4 along c). The mean ε₁ first rises through zero at 0.59 eV, but with an ε₂ of 24 that is too damped to count as a plasmon. The lowest zero that is sharp, or has little loss, is the plasmon at 21.10 eV.", "Up to 8 eV, the mean ε₂ of the transitions between bands has local peaks of 58 at 1.2 eV and 47 at 2.3 eV. It is already over 1 at 0.3 eV, the lowest energy that is looked at, so no onset is given. A clear window, in which it stays under 1 just above the plasmon, is looked for only where the plasmon lies under 5 eV.", "The absorption of a small sphere of it in water has no strong, clear peak between 0.5 and 5 eV, but rises to 94 μm² per μm³ by 5 eV. The sphere's plasmon needs ε₁ near −3.5 and a small ε₂.", "From 1.24 eV to 1.49 eV, ε₁ is negative for one polarisation and positive for another, and that is the widest of several such stretches. But to count as hyperbolic it has to be larger in size than ε₂ in both, and no such range is 0.05 eV wide. Within that stretch it comes nearest at 1.32 eV, where ε is 9.5 + 49i across c and −7.7 + 49i along c."]}, "run_times": {"this_property": ["r²SCAN single point with independent-particle optics (8 atoms, 486 k-points, 139 bands, k·p interpolation between the k-points): 91 s on 4 vCPUs (AMD EPYC)."]}}